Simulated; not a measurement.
{"formula": "HoAu3", "space_group": "Pmmn", "property": "relaxed structure and ground state", "method": {"name": "PBE", "program": "our DFT code", "in_general": "The crystal is relaxed with density functional theory in our DFT code, a plane-wave PAW code, using PBE, a GGA functional, with spin. DFT starts from a learned potential's guess (PET-MAD or PET-OMat) where that lies near the starting structure, and from the starting structure too where the guess goes far. A few collinear magnetic orders are tried wherever a moment survives, and the relaxation keeps the starting symmetry unless such an order lowers it. All this is at 0 K, for perfectly ordered crystals, without zero-point energy, spin–orbit coupling, a Hubbard U or long-range dispersion forces.", "caveats": ["Holding 4f in the core can leave false steps in formation energy against La and Lu, which keep it in the valence. We haven't measured them in PBE. A frozen 4f shell overstates the lanthanides' contraction. In our r²SCAN tests against measured cells, insulators' volumes were typically 2% too large with Pr or Nd and 1 to 2% too small with Dy to Tm, against 0.5% too large with Y, La or Lu.", "Our PAW files hold the 4f electrons of Ho in the core, as those of a trivalent ion, so its 4f moments and levels are left out unless a method treats that shell by name."]}, "notes": ["Ho is calculated as trivalent, with its 4f electrons held in the core, so their moment and levels are left out. Its PAW file is pslibrary's, regenerated by Quantum ESPRESSO 7.5's atomic code with an added f projector that was set by agreement with VASP.", "Holding 4f in the core can leave false steps in formation energy against La and Lu, which keep it in the valence. We haven't measured them in PBE. A frozen 4f shell overstates the lanthanides' contraction. In our r²SCAN tests against measured cells, insulators' volumes were typically 2% too large with Pr or Nd and 1 to 2% too small with Dy to Tm, against 0.5% too large with Y, La or Lu."], "structure": {"origin_choice": 2, "cell": {"a": 5.03, "b": 6.175, "c": 5.146}, "sites": [["Ho", "2a", 0.25, 0.25, 0.1569], ["Au", "2b", 0.25, 0.75, 0.1671], ["Au", "4e", 0.25, -0.0061, 0.663]], "relaxed_in": "PBE", "starting_structure": "a measured one from the Crystallography Open Database", "before_relaxation": {"space_group": "Pmmn", "origin_choice": 2, "cell": {"a": 4.966, "b": 6.06, "c": 5.086}, "sites": [["Ho", "2a", 0.25, 0.25, 0.155], ["Au", "2b", 0.25, 0.75, 0.155], ["Au", "4e", 0.25, 0, 0.655]]}}, "values": {"volume_Å3_per_atom": 19.98, "density_g_per_cm3": 15.71, "formation_energy_eV_per_atom": -0.735, "band_gap_eV": 0.0, "magnetic_order_without_4f_moments": "none"}, "measured": ["Measured at an unlisted temperature: a = 4.966 Å, b = 6.060 Å and c = 5.086 Å (McMasters et al., Journal of the Less Common Metals, 1971; COD 1510499). The relaxed volume is 4.4% larger. In the measured cell, the relaxed fractional coordinates put every atom within 0.07 Å of its measured place."], "notes_on_the_results": {"notes": ["Relaxed HoAu₃: space group Pmmn, 8 atoms in the primitive cell, 19.98 Å³ per atom, 15.71 g/cm³", "Neighbours: Ho has 12 Au at 2.99 to 3.09 Å [anticuboctahedron]. Au1 has 8 Au (2 at 2.96, 2 at 3.00 and 4 at 3.10 Å) and 4 Ho (2 at 3.02 and 2 at 3.09 Å) [anticuboctahedron]. Au2 has 8 Au at 2.96 to 3.16 Å and 4 Ho (1 at 2.99, 1 at 3.05 and 2 at 3.07 Å) [anticuboctahedron].", "Formation energy: −0.735 eV per atom, from hcp Ho (space group P6_3/mmc) and fcc Au (space group Fm-3m).", "Magnetism: no moments. No lower state came from starting with parallel spins. Ho's 4f moment is left out, since its 4f electrons are held in the core.", "Band gap (PBE): none, so it is a metal. The density of states at the Fermi level, averaged over about 0.1 eV, is 0.35 per eV per atom."]}, "run_times": {"this_calculation": ["Our DFT code, PBE single point, 5 runs (8 atoms): from 5 s (200 k-points, light settings) to 17 s (200 k-points, spin-polarised, light settings) on 4 vCPUs (AMD EPYC), summing to 58 s.", "Our DFT code, PBE relaxation (8 atoms, 240 k-points, 6 steps): 40 s on 4 vCPUs (AMD EPYC).", "Our DFT code, PBE relaxation (8 atoms, 560 k-points, 6 steps): 18 s on 16 vCPUs (AMD EPYC).", "Our DFT code, PBE single point with band energies (8 atoms, 300 k-points, bands at 255 k-points): 24 s on 4 vCPUs (AMD EPYC).", "Together these used 13 vCPU-minutes."]}}